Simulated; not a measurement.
{"formula": "La7Ag3", "space_group": "P6_3mc", "property": "Bader charges", "method": {"name": "r²SCAN, with Bader's analysis of the density", "program": "our DFT code", "known_error": "In our tests on over 100 crystals, our DFT code's and VASP's mean charges of an element differed by 0.01 e in the median, and by about 0.3 e at most, in perchlorates, where our DFT code's match a calculation with all the electrons."}, "notes": ["Sites are numbered by element in the order of the structure's list, and are given only where an element's atoms differ by 0.05 e or more.", "A Bader charge is not an oxidation state: in a salt it's usually smaller, and in an alloy it also counts how the atoms share the space.", "Our own script averages the atoms' charges, and gives any maximum of the density on a bond between two like atoms of a non-metal or metalloid to those atoms.", "The remaining notes are on the crystal's structure and ground state.", "r²SCAN can give a metal moments that are too large, or that the real one lacks, and can choose the wrong order."], "caution": "Some of these results are doubtful; see the notes after them.", "structure": {"cell": {"a": 10.624, "c": 6.737}, "sites": [["La", "2b", "1/3", "2/3", 0], ["La", "6c", 0.126, 0.874, 0.1569], ["La", "6c", 0.4617, 0.5383, 0.4327], ["Ag", "6c", 0.1935, 0.8065, 0.7179]], "relaxed_in": "r²SCAN", "starting_structure": "a calculated one from the Alexandria database"}, "values": {"mean_charges_e": null}, "ground_state": {"method": "r²SCAN", "program": "our DFT code", "energy_above_hull_meV_per_atom": 6, "magnetic_order": "antiferromagnetic"}, "notes_on_the_results": {"notes": ["A run for this analysis departs from the ground state's: a moment differs by 0.36 μB. So one of the two isn't converged, or they are in different states. For that reason its figures, which follow, don't count as the crystal's values.", "Bader charges, in e, as each element's mean: La +0.69 and Ag −1.62.", "Where an element's atoms differ, their charges by site are: La1 +0.66, La2 +0.81 and La3 +0.59.", "The atoms' regions have mean volumes, in Å³, of: La 32.3 and Ag 34.3."]}, "run_times": {"this_property": ["Our DFT code, r²SCAN single point with Bader charges, 2 runs (20 atoms, 200 k-points, spin-polarised): 4.6 to 9.4 min each on 16 vCPUs."]}}